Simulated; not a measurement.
{"step": "SiH3* → SiH2* + H*", "face": "CoSi(100)", "about": "Part of a network of reactions for the thermal atomic layer deposition of CoSi on itself. The slab was cut from the crystal at rev-vdW-DF2's lattice (a = 4.419 Å), and is 7.5 Å thick, with its lowest 50% of atoms held and Co and Si outermost. In rev-vdW-DF2 it had the lowest surface energy, by only 1 to 3%, of 29 endings of 6 low-index faces that aren't polar, each in its smallest cell, at chemical potentials midway between those of the film's equilibria with its two neighbouring solids. In rev-vdW-DF2's tests of this slab with Cl, CO and an adatom, a finer k-mesh than the energies' moved an energy of adsorption by up to 0.008 eV (0.5%), a wider cell (where the site was the same) by 0.005 eV (0.3%), and more held layers by 0.01 eV (0.7%), where the percentages are of those energies' mean size. The clean slab has no moment in rev-vdW-DF2, but r²SCAN+rVV10 has a magnetic state that is 20 meV an atom lower, which isn't used.", "method": "Plane-wave PAW DFT in our DFT code. rev-vdW-DF2 made the structures and vibrations, from starts that learned potentials proposed, and r²SCAN+rVV10, optB88-vdW and RPBE are single points on those structures. optB88-vdW is close kin to rev-vdW-DF2, so their agreement shows little, and RPBE has no dispersion, so it binds large fragments too weakly. A star marks what is adsorbed. Each fragment is alone in its cell on a clean face, where a film that grows is crowded and rough. Energies are electronic, with no zero-point energy unless they say so. The slab is Co48Si48, with its lowest 48 atoms held, in a cell of 1.17 nm² by 22.5 Å, with a dipole correction. Its k-mesh is 2×2 shifted for structures and 3×3 for energies, which are extrapolated from a Gaussian smearing of 0.2 eV. Each energy had a search for lower electronic states. rev-vdW-DF2's also tested for a magnet, and the other methods have spin only where it found one. Wavenumbers are with the slab held still, so by the reduced mass the stretch of a bond to one of its atoms is too low, by up to about half where that atom is much the lighter. Reactants and products are each at their lowest found, and apart, from runs that aren't among those timed here. Atoms count as bonded within 1.22 times the sum of their covalent radii plus 0.1 Å, and hollows of different stacking aren't told apart.", "search": "The learned potential PET-MAD began 18 scans and 40 guesses with the bonds half made, and refined the lowest, which it also tried at 24 other places. Another learned potential climbed from 32 copies of the lowest tops. DFT tried 2 of the lowest paths, and a lower one may exist. Moves between sites and conformers are taken to be faster than the step. One calculator jumped between all these structures, which is the likely cause of any warning on its trajectory's energy.", "known_errors": ["Against 15 barriers of small molecules on Ru, Rh, Ir and NiAl, derived from measurements (three are those of functionals that match molecular beams, one of them RPBE), the mean absolute error was 0.41 eV (46% of the mean size) in rev-vdW-DF2, 0.50 (55%) in r²SCAN+rVV10, 0.35 (39%) in optB88-vdW and 0.16 (18%) in RPBE. On average rev-vdW-DF2 put the 7 from the gas 0.56 eV (77%) too low, the 5 splittings on the surface 0.29 eV (31%) too low and the 3 recombinations 0.28 eV (22%) too high. In rev-vdW-DF2, 29 differences between them of over 0.2 eV (0.87 on average) were 58% off, and 86% had the right sign. So rev-vdW-DF2 missed our pass mark (0.2 eV and 25%, with differences under 50% off and 85% right in sign). RPBE met it. Trends between faces are barely tested. No measured case had a halogen, a precursor or a large ligand, or was on Mo or a silicide.", "A random 162 steps were searched again on PET-MAD alone, about three times as hard and from another seed. In rev-vdW-DF2 its top was over 0.1 eV lower (about 14% of a typical barrier) in 24, and that much higher in 11. Only 10 of the lower ones were converged saddles that lead to the products, and those were at most 0.5 eV lower.", "As a test of the program alone, VASP made r²SCAN+rVV10 single points on the same structures for 1099 steps of smaller fragments without spin. Its barriers differed from our DFT code's by a mean 0.004 eV (0.6% of their mean size), and by at most 0.03."], "outcome": "The top is a saddle that was converged on DFT's forces, with a negative curvature along its mode. DFT relaxations from its two sides gave the structures before and after it. Those could stop at 0.05 eV/Å, so either may be a shelf and no true minimum.", "top_above_the_reactants_eV": {"rev-vdW-DF2": 0.2, "r²SCAN+rVV10": 0.16, "optB88-vdW": 0.25, "RPBE": 0.18, "range": "0.09 eV, 46% of their mean size (0.09 eV without RPBE)"}, "reaction_energy_eV": {"rev-vdW-DF2": 0.04, "r²SCAN+rVV10": -0.02, "optB88-vdW": 0.09, "RPBE": 0.06, "range": "0.11 eV, of values near zero (0.11 eV without RPBE)", "signs": "too near zero to tell"}, "rates": {"about": "By transition-state theory, at kT/h over the highest in free energy of the top and the two sides, with no tunnelling, diffusion or count of equivalent paths. Where two fragments meet, a constant is per site, and is to be multiplied by both coverages. The adsorbate's atoms vibrate harmonically on a rigid slab, with imaginary modes and those under 50 cm⁻¹ raised to that, which understates the entropy of what is loosely bound.", "°C": [200, 300, 400], "forward": {"rev-vdW-DF2_zero_point_change_to_the_top_eV": -0.09, "rev-vdW-DF2_prefactor_over_the_top_at_300_°C_per_s": "9.0e+12", "log10_rate_constant_per_s": {"rev-vdW-DF2": [11.6, 11.9, 12.1], "r²SCAN+rVV10": [12.1, 12.3, 12.5], "optB88-vdW": [11.1, 11.5, 11.8], "RPBE": [11.8, 12.1, 12.3], "range": [1.0, 0.8, 0.7], "range_without_RPBE": [1.0, 0.8, 0.7]}}, "backward": {"rev-vdW-DF2_zero_point_change_to_the_top_eV": -0.04, "rev-vdW-DF2_prefactor_over_the_top_at_300_°C_per_s": "1.2e+13", "log10_rate_constant_per_s": {"rev-vdW-DF2": [11.7, 12.0, 12.2], "r²SCAN+rVV10": [11.6, 11.9, 12.1], "optB88-vdW": [11.7, 12.0, 12.2], "RPBE": [12.2, 12.4, 12.5], "range": [0.6, 0.5, 0.4], "range_without_RPBE": [0.1, 0.1, 0.1]}}}, "in_rev-vdW-DF2": {"apart": {"SiH3*": "Si to 2 Co and 2 Si; H to 1 Co", "H*": "H to 1 Co and 1 Si", "SiH2*": "Si to 2 Co and 1 Si; H to 1 Co"}, "along_the_path": {"before": {"eV_against_the_top_on_the_structures_mesh": -0.07, "parting_Si1–H2_Å": 1.73, "bonded": "Si to 3 Co and 2 Si; H to 1 Co (×2)"}, "top": {"eV_against_the_top_on_the_structures_mesh": 0.0, "parting_Si1–H2_Å": 2.28, "bonded": "Si to 3 Co and 2 Si; H to 1 Co (×2)"}, "after": {"eV_against_the_top_on_the_structures_mesh": -0.02, "parting_Si1–H2_Å": 2.89, "bonded": "Si to 3 Co and 2 Si; H to 1 Co (×2)"}}, "at_the_top": {"bonds_to_the_slab_Å": {"Si1–Co(s)": [2.34, 2.44, 2.51], "Si1–Si(s)": [2.4, 2.47], "H2–Co(s)": [1.52], "H4–Co(s)": [1.57]}, "own_bonds_Å": {"Si1–H3": 1.49, "Si1–H4": 1.83}, "bader_charge_e": -0.02, "bader_charges_e": {"Si1": 1.15, "H2": -0.21, "H3": -0.61, "H4": -0.35}, "work_function_eV": {"clean": 4.79, "with_it": 4.82}, "d_band_centre_of_the_bonded_atoms_when_clean_eV": -1.15, "largest_move_of_a_slab_atom_Å": 0.38, "wavenumbers_cm-1": "234i 161 247 321 393 432 486 615 792 1671 1797 2126", "structure_Å": "Si1 0.00 0.00 1.17; H2 0.53 2.17 1.63; H3 0.39 -0.37 2.56; H4 -1.78 -0.22 1.55; Co(s) 0.49 -1.33 -0.82; Si(s) -0.68 0.94 -0.94; Si(s) 2.16 0.15 -0.01; Co(s) 0.88 2.12 0.15; Co(s) -1.95 -0.67 0.06"}}, "run_times": ["a search for a fragment's poses with the learned potential PET-MAD (100 atoms): 205 s on 16 vCPUs (AMD EPYC).", "a search for a step's saddles with the learned potential PET-MAD (100 atoms): 1,077 s on 16 vCPUs (AMD EPYC).", "rev-vdW-DF2 search for a saddle and its ends in our DFT code, with the learned potential PET-MAD choosing the steps (100 atoms): 594 s on 16 vCPUs (AMD EPYC).", "rev-vdW-DF2 relaxation of a slab in our DFT code (96 atoms): 26 s on 16 vCPUs (AMD EPYC).", "rev-vdW-DF2 single point on a slab in our DFT code, with a search for lower electronic states, 3 runs (96 to 100 atoms): 20 to 869 s each on 16 vCPUs (AMD EPYC).", "r²SCAN+rVV10 single point on a slab in our DFT code, with a search for lower electronic states, 2 runs (96 to 100 atoms): 140 to 212 s each on 16 vCPUs (AMD EPYC).", "optB88-vdW single point on a slab in our DFT code, with a search for lower electronic states, 2 runs (96 to 100 atoms): 38 to 60 s each on 16 vCPUs (AMD EPYC).", "RPBE single point on a slab in our DFT code, with a search for lower electronic states, 2 runs (96 to 100 atoms): 33 to 46 s each on 16 vCPUs (AMD EPYC).", "searches for saddles and their ends with a learned potential, and not DFT (100 atoms): 19 s on one shared H100.", "rev-vdW-DF2 force constants of an adsorbate by finite differences in our DFT code (100 atoms): 416 s on 16 vCPUs (AMD EPYC)."]}